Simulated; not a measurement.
{"series": "Ions by the loss of I from BCl₃₋ₙIₙ, in the gas", "what_changes": "the number of Cl ligands that I replaces, n", "about": "These values are gathered from the members' own records, and the series may have further members that aren't given here. A pair of members is compared in the methods that have both. The methods disagree on it if two put it in opposite orders, each by more than any stated margin, and it's otherwise too close to tell if one is within that margin. Signs are counted likewise. A percentage is null where the mean size is within the margin. Agreement between methods doesn't show that they're right.", "quantities": [{"quantity": "the threshold at 0 K of dissociative attachment, with the electron on what is lost, in eV", "methods_and_checks": ["A threshold is the least energy that an electron has to bring for the parts at rest, with no barrier or resonance calculated, and a negative one means that the step gives out energy. Single points in PySCF, in a triple-zeta basis with diffuse functions (quadruple zeta for CCSD(T)), on ωB97X-D3(BJ) structures, with a shared spin–orbit shift and, unless the value is vertical, zero-point energy. A member may never have been made. Each ion has the lowest form that any start reached. Other isomers weren't searched for, and may lie lower. Thresholds of attachment aren't checked against measurements."], "members": [{"member": "e⁻ + BCl2I → BCl2 + I⁻", "ωB97M-V": 0.49, "PBE0-D3(BJ)": 0.44, "r²SCAN-D4": 0.29, "B2GP-PLYP-D3(BJ)": 0.47, "CCSD(T)": 0.42}, {"member": "e⁻ + BClI2 → BClI + I⁻", "ωB97M-V": 0.44, "PBE0-D3(BJ)": 0.4, "r²SCAN-D4": 0.23, "B2GP-PLYP-D3(BJ)": 0.44, "CCSD(T)": 0.36}], "agreement": {"margin": 0.05, "all methods": {"on_each_member's_sign": {"agree": 2, "disagree": 0}, "on_each_pair's_order": {"agree": 0, "disagree": 0, "too_close_to_tell": 1}}, "PBE0-D3(BJ) against ωB97M-V": {"on_each_member's_sign": {"agree": 2, "disagree": 0}, "on_each_pair's_order": {"agree": 0, "disagree": 0, "too_close_to_tell": 1}, "mean_difference": -0.045, "mean_absolute_difference_as_percent_of_the_mean_size": 9.7, "mean_absolute_difference_in_changes_between_members_as_percent_of_their_mean_size": null}, "r²SCAN-D4 against ωB97M-V": {"on_each_member's_sign": {"agree": 2, "disagree": 0}, "on_each_pair's_order": {"agree": 0, "disagree": 0, "too_close_to_tell": 1}, "mean_difference": -0.205, "mean_absolute_difference_as_percent_of_the_mean_size": 44.1, "mean_absolute_difference_in_changes_between_members_as_percent_of_their_mean_size": null}, "B2GP-PLYP-D3(BJ) against ωB97M-V": {"on_each_member's_sign": {"agree": 2, "disagree": 0}, "on_each_pair's_order": {"agree": 0, "disagree": 0, "too_close_to_tell": 1}, "mean_difference": -0.01, "mean_absolute_difference_as_percent_of_the_mean_size": 2.2, "mean_absolute_difference_in_changes_between_members_as_percent_of_their_mean_size": null}, "CCSD(T) against ωB97M-V": {"on_each_member's_sign": {"agree": 2, "disagree": 0}, "on_each_pair's_order": {"agree": 0, "disagree": 0, "too_close_to_tell": 1}, "mean_difference": -0.075, "mean_absolute_difference_as_percent_of_the_mean_size": 16.1, "mean_absolute_difference_in_changes_between_members_as_percent_of_their_mean_size": null}}}, {"quantity": "the threshold at 0 K of dissociative ionisation, in eV", "methods_and_checks": ["A threshold is the least energy that an electron has to bring for the parts at rest, with no barrier or resonance calculated, and a negative one means that the step gives out energy. Single points in PySCF, in a triple-zeta basis with diffuse functions (quadruple zeta for CCSD(T)), on ωB97X-D3(BJ) structures, with a shared spin–orbit shift and, unless the value is vertical, zero-point energy. A member may never have been made. Each ion has the lowest form that any start reached. Other isomers weren't searched for, and may lie lower. The check that follows covers only the members that are marked as within it. On 16 measured thresholds of dissociative ionisation (of halomethanes, three hydrides and three carbonyls), ωB97M-V is off by a mean of 0.25 eV (2.1%), which passes the limit of 3% that was set beforehand, as do its trends."], "members": [{"member": "e⁻ + BCl2I → BCl2⁺ + I + 2 e⁻", "ωB97M-V": 10.61, "PBE0-D3(BJ)": 10.85, "r²SCAN-D4": 10.77, "B2GP-PLYP-D3(BJ)": 10.69, "CCSD(T)": 10.7}, {"member": "e⁻ + BClI2 → BClI⁺ + I + 2 e⁻", "ωB97M-V": 10.29, "PBE0-D3(BJ)": 10.49, "r²SCAN-D4": 10.39, "B2GP-PLYP-D3(BJ)": 10.32, "CCSD(T)": 10.32}], "agreement": {"margin": 0.05, "all methods": {"on_each_member's_sign": {"agree": 2, "disagree": 0}, "on_each_pair's_order": {"agree": 1, "disagree": 0}}, "PBE0-D3(BJ) against ωB97M-V": {"on_each_member's_sign": {"agree": 2, "disagree": 0}, "on_each_pair's_order": {"agree": 1, "disagree": 0}, "mean_difference": 0.22, "mean_absolute_difference_as_percent_of_the_mean_size": 2.1, "mean_absolute_difference_in_changes_between_members_as_percent_of_their_mean_size": 12.5}, "r²SCAN-D4 against ωB97M-V": {"on_each_member's_sign": {"agree": 2, "disagree": 0}, "on_each_pair's_order": {"agree": 1, "disagree": 0}, "mean_difference": 0.13, "mean_absolute_difference_as_percent_of_the_mean_size": 1.2, "mean_absolute_difference_in_changes_between_members_as_percent_of_their_mean_size": 18.7}, "B2GP-PLYP-D3(BJ) against ωB97M-V": {"on_each_member's_sign": {"agree": 2, "disagree": 0}, "on_each_pair's_order": {"agree": 1, "disagree": 0}, "mean_difference": 0.055, "mean_absolute_difference_as_percent_of_the_mean_size": 0.5, "mean_absolute_difference_in_changes_between_members_as_percent_of_their_mean_size": 15.6}, "CCSD(T) against ωB97M-V": {"on_each_member's_sign": {"agree": 2, "disagree": 0}, "on_each_pair's_order": {"agree": 1, "disagree": 0}, "mean_difference": 0.06, "mean_absolute_difference_as_percent_of_the_mean_size": 0.6, "mean_absolute_difference_in_changes_between_members_as_percent_of_their_mean_size": 18.7}}}, {"quantity": "the threshold at 0 K of dissociative attachment, with the electron on what remains, in eV", "methods_and_checks": ["A threshold is the least energy that an electron has to bring for the parts at rest, with no barrier or resonance calculated, and a negative one means that the step gives out energy. Single points in PySCF, in a triple-zeta basis with diffuse functions (quadruple zeta for CCSD(T)), on ωB97X-D3(BJ) structures, with a shared spin–orbit shift and, unless the value is vertical, zero-point energy. A member may never have been made. Each ion has the lowest form that any start reached. Other isomers weren't searched for, and may lie lower. Thresholds of attachment aren't checked against measurements."], "members": [{"member": "e⁻ + BCl2I → BCl2⁻ + I", "ωB97M-V": 1.98, "PBE0-D3(BJ)": 2.24, "r²SCAN-D4": 2.2, "B2GP-PLYP-D3(BJ)": 2.16, "CCSD(T)": 1.93}, {"member": "e⁻ + BClI2 → BClI⁻ + I", "ωB97M-V": 1.61, "PBE0-D3(BJ)": 1.86, "r²SCAN-D4": 1.79, "B2GP-PLYP-D3(BJ)": 1.81, "CCSD(T)": 1.54}], "agreement": {"margin": 0.05, "all methods": {"on_each_member's_sign": {"agree": 2, "disagree": 0}, "on_each_pair's_order": {"agree": 1, "disagree": 0}}, "PBE0-D3(BJ) against ωB97M-V": {"on_each_member's_sign": {"agree": 2, "disagree": 0}, "on_each_pair's_order": {"agree": 1, "disagree": 0}, "mean_difference": 0.255, "mean_absolute_difference_as_percent_of_the_mean_size": 14.2, "mean_absolute_difference_in_changes_between_members_as_percent_of_their_mean_size": 2.7}, "r²SCAN-D4 against ωB97M-V": {"on_each_member's_sign": {"agree": 2, "disagree": 0}, "on_each_pair's_order": {"agree": 1, "disagree": 0}, "mean_difference": 0.2, "mean_absolute_difference_as_percent_of_the_mean_size": 11.1, "mean_absolute_difference_in_changes_between_members_as_percent_of_their_mean_size": 10.8}, "B2GP-PLYP-D3(BJ) against ωB97M-V": {"on_each_member's_sign": {"agree": 2, "disagree": 0}, "on_each_pair's_order": {"agree": 1, "disagree": 0}, "mean_difference": 0.19, "mean_absolute_difference_as_percent_of_the_mean_size": 10.6, "mean_absolute_difference_in_changes_between_members_as_percent_of_their_mean_size": 5.4}, "CCSD(T) against ωB97M-V": {"on_each_member's_sign": {"agree": 2, "disagree": 0}, "on_each_pair's_order": {"agree": 1, "disagree": 0}, "mean_difference": -0.06, "mean_absolute_difference_as_percent_of_the_mean_size": 3.3, "mean_absolute_difference_in_changes_between_members_as_percent_of_their_mean_size": 5.4}}}]}